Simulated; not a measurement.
{"formula": "KLi2AcBi2", "space_group": "P-3m1", "property": "relaxed structure and formation energy", "method": {"name": "r²SCAN+rVV10", "program": "our DFT code", "known_error": "On compounds with a large volume per atom in our tests, it missed measured formation enthalpies by 0.06 eV per atom and volumes by 1.7% on average."}, "notes": ["A learned potential took the relaxation's first steps, and DFT finished it. No distortion of lower symmetry was looked for, except any that an order of spins or orbitals brings, so the crystal may be unstable against one.", "The values with spin–orbit coupling rest on a further run, with no atom moved. All the others leave it out. In our tests on six compounds, our DFT code and VASP differed by 0.01 eV per atom on average in the coupling's effect on the formation energy.", "The hull is built from a list of measured and predicted phases of these elements, in the same method. Most of those were relaxed by a learned potential and then loosely by DFT, which in a few left the potential's cell as it was.", "Without spin–orbit coupling, which lowers free atoms of Tl, Pb, Bi and Po, the cohesive energy is too high.", "The formation energy is relative to bcc K, bcc Li, fcc Ac and rhombohedral Bi.", "Our list of phases has no other structure of this formula, so none was compared.", "Actinium has no stable isotope, so this crystal is radioactive.", "Without spin–orbit coupling, the gap in r²SCAN+rVV10 of a compound of Pb, Bi or Po can be far wider than the real one, as it is in PbTe and Bi₂Te₃.", "With spin–orbit coupling a gap in r²SCAN+rVV10 is usually too narrow, so it needn't be nearer the real one than the gap without."], "structure": {"cell": {"a": 4.893, "c": 9.051}, "sites": [["K", "1a", 0, 0, 0], ["Li", "2d", "1/3", "2/3", 0.237], ["Ac", "1b", 0, 0, 0.5], ["Bi", "2d", "1/3", "2/3", 0.7263]], "relaxed_in": "r²SCAN+rVV10", "before_relaxation": {"source": "a calculated one from the Alexandria database", "space_group": "P-3m1", "cell": {"a": 4.941, "c": 9.25}, "sites": [["K", "1a", 0, 0, 0], ["Li", "2d", "1/3", "2/3", 0.2503], ["Ac", "1b", 0, 0, 0.5], ["Bi", "2d", "1/3", "2/3", 0.7208]]}}, "values": {"formation_energy_eV_per_atom": -0.849, "energy_above_hull_meV_per_atom": 0, "cohesive_energy_eV_per_atom": 3.03, "band_gap_eV": 0.92, "gap_is_direct": false, "least_direct_gap_eV": 1.35, "density_g_per_cm3": 6.18, "volume_Å3_per_atom": 31.28, "magnetic_order": "none", "formation_energy_with_spin_orbit_eV_per_atom": -0.834, "band_gap_with_spin_orbit_eV": 0.37, "least_direct_gap_with_spin_orbit_eV": 0.79, "dimensions_of_bonding": 3, "is_polar": false, "nearest_neighbours_Å": {"Li–Bi": 2.84, "Ac–Bi": 3.49, "K–Li": 3.55}, "neighbours": {"K": "6 Li at 3.55 Å and 6 Bi at 3.76 Å", "Li": "3 Bi at 2.84 Å, 3 K at 3.55 Å and 3 Ac at 3.69 Å", "Ac": "6 Bi at 3.49 Å and 6 Li at 3.69 Å", "Bi": "3 Li at 2.84 Å, 3 Ac at 3.49 Å and 3 K at 3.76 Å"}, "lowest_mixture_of_other_formulas": null, "energy_above_that_mixture_meV_per_atom": null}, "notes_on_the_results": {"notes": ["The relaxed crystal is itself among the listed phases, one from our own calculations.", "No moments survive from a start with parallel spins.", "The band gap is indirect, from Γ to L. The least direct gap lies at Γ."]}, "run_times": {"relaxation_and_ground_state": ["The learned potential PET-MAD, first guess at the structure, which DFT may not use (6 atoms): 11 s on 4 vCPUs (AMD EPYC).", "Our DFT code, r²SCAN+rVV10 single point, 4 runs (6 atoms): from 15 s (75 k-points) to 31 s (75 k-points, spin-polarised) on 4 vCPUs (Intel Xeon), summing to 90 s.", "Our DFT code, r²SCAN+rVV10 relaxation (6 atoms, 144 k-points, 6 steps): 98 s on 4 vCPUs (Intel Xeon).", "Our DFT code, r²SCAN+rVV10 single point with band energies, 2 runs (6 atoms, 196 k-points): 21 s (bands at 26 k-points) and 37 s (bands at 111 k-points) on 4 vCPUs (Intel Xeon).", "Our DFT code, r²SCAN+rVV10+SOC single point with band energies, 2 runs (6 atoms, 75 k-points): 19 s (bands at 10 k-points) and 34 s (with a search for the band edges over many further k-points) on 16 vCPUs.", "Together these used 31 vCPU-minutes."]}}